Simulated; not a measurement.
{"formula": "La3Pd5", "space_group": "Cmcm", "property": "orbital make-up of the electronic states", "method": {"name": "r²SCAN, with Löwdin's projections of the states", "program": "our DFT code", "known_error": "In our tests on 61 crystals, our DFT code and VASP agreed within 0.05 eV on a centre and 1 point on a share nine times in ten, but another choice of orbitals often changes a share by 10 to 60% of itself, and typically moves a centre by 0.1 eV, or by 0.3 for an early metal's d and 0.7 for a metal's p."}, "notes": ["Our DFT code projects the states on free atoms' orbitals, made orthogonal by Löwdin's method, and our own script averages over energy, so counts and shares are approximate.", "A shell's centre is the mean energy of the middle 80% of its filled states, over all its element's atoms, and its marks are the means around their 10% and 90% points. Its count includes its share of the bonds, so a formally empty shell has one too.", "Energies are from the Fermi level, and states are counted down to −12 eV, or −17 for La 5d. A shell may have gaps between its marks, so its centre is a mean and needn't be a level. Weight in a distant band can pull a mark far out, and the centre too.", "Densities of states are of both spins, and are converged to about 5%, except beside narrow peaks and in dips. Those at the Fermi level are averaged over about 0.1 eV, so beside a steep edge they take in its tail.", "The rest of the states lies in shells that aren't named, such as most elements' outer s, or in no orbital, as between the atoms. Most metals' empty p shells aren't projected on, so their neighbours' counts and shares take in part of that weight.", "The d shell of La is wide enough to take in part of the neighbours' states, so its weight in the filled states and at the Fermi level can be too high.", "The f shell of La is empty in the free atom, so its count is mixed in from other states, and its weight in the filled states and at the Fermi level depends much on the projection."], "caution": "The crystal's structure or ground state is in some doubt; see the notes after the results.", "structure": {"cell": {"a": 9.429, "b": 7.399, "c": 10.145}, "sites": [["La", "4c", 0, 0.1331, 0.25], ["La", "8e", 0.3005, 0, 0], ["Pd", "4c", 0, 0.5428, 0.25], ["Pd", "8f", 0, 0.1782, 0.5549], ["Pd", "8g", 0.2204, 0.7906, 0.25]], "relaxed_in": "r²SCAN", "starting_structure": "a calculated one from the Alexandria database"}, "values": {"filled_shells": {"La 5d": {"electrons_per_atom": 2.0, "centre_eV": -2.56, "lower_mark_eV": -4.4, "upper_mark_eV": -0.4}, "La 4f": {"electrons_per_atom": 0.2, "centre_eV": -2.51, "lower_mark_eV": -4.1, "upper_mark_eV": -0.4}, "Pd 4d": {"electrons_per_atom": 9.3, "centre_eV": -3.2, "lower_mark_eV": -4.3, "upper_mark_eV": -2.1}}, "states_at_the_fermi_level_per_eV_per_atom": 0.45, "mean_states_per_eV_per_atom_in_ranges_from_the_fermi_level": {"−1.5 to 0 eV": 0.42, "−0.3 to 0 eV": 0.39, "0 to 0.3 eV": 0.51, "0 to 1.5 eV": 0.82}, "shares_at_the_fermi_level_percent": {"La 5d": 48, "Pd 4d": 16, "La 4f": 5, "the rest": 31}, "states_at_the_fermi_level_per_eV_per_atom_of_its_element": {"La 5d": 0.58, "La 4f": 0.064, "Pd 4d": 0.11}}, "ground_state": {"method": "r²SCAN", "program": "our DFT code", "energy_above_hull_meV_per_atom": 40, "magnetic_order": "none"}, "notes_on_the_results": {"notes": ["Within 1.5 eV of the Fermi level the density of states, per eV and atom and averaged over about 0.1 eV, is highest (1.02) at +1.10 eV. Within 1.5 eV of the Fermi level it is lowest (0.32) at −0.30 eV.", "The remaining notes are on the crystal's structure and ground state.", "The crystal lies 40 meV per atom above another structure of this formula, one built by analogy with a form of La₃Ge₅, in space group Fdd2."]}, "run_times": {"this_property": ["Our DFT code, r²SCAN single point with density of states (16 atoms, 144 k-points, 847-point k-mesh for the density of states): 44 s on 16 vCPUs (AMD EPYC)."]}}